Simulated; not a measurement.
{"formula": "Fe3RhO", "space_group": "Pm-3m", "property": "Bader charges", "method": {"name": "r²SCAN, with Bader's analysis of the density", "program": "our DFT code", "known_error": "In our tests on over 100 crystals, our DFT code's and VASP's mean charges of an element differed by 0.01 e in the median, and by about 0.3 e at most, in perchlorates, where our DFT code's match a calculation with all the electrons."}, "notes": ["A Bader charge is not an oxidation state: in a salt it's usually smaller, and in an alloy it also counts how the atoms share the space.", "Our own script averages the atoms' charges, and gives any maximum of the density on a bond between two like atoms of a non-metal or metalloid to those atoms.", "Electrons between the atoms, as in an electride, count as an atom's unless the density has a maximum there.", "The remaining notes are on the crystal's structure and ground state.", "r²SCAN can give a metal moments that are too large, or that the real one lacks, and can choose the wrong order."], "caution": "The crystal's structure or ground state is in some doubt; see the notes after the results.", "structure": {"cell": {"a": 3.88}, "sites": [["Fe", "3c", 0, 0.5, 0.5], ["Rh", "1a", 0, 0, 0], ["O", "1b", 0.5, 0.5, 0.5]], "relaxed_in": "r²SCAN", "starting_structure": "a calculated one from the Alexandria database"}, "values": {"mean_charges_e": {"Fe": 0.73, "Rh": -0.88, "O": -1.29}, "mean_basin_volumes_Å3": {"Fe": 10.5, "Rh": 18.9, "O": 7.9}}, "ground_state": {"method": "r²SCAN", "program": "our DFT code", "energy_above_hull_meV_per_atom": 392, "magnetic_order": "ferromagnetic"}, "notes_on_the_results": {"notes": ["The remaining notes are on the crystal's structure and ground state.", "The ground state leaves out spin–orbit coupling, which is strong on Rh, and can change or remove the moments, and with them the order and any gap."]}, "run_times": {"this_property": ["Our DFT code, r²SCAN single point with Bader charges (5 atoms, 1,458 k-points, spin-polarised): 29 s on 4 vCPUs (AMD EPYC)."]}}